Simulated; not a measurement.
{"formula": "Mg3Sb2", "space_group": "P-3m1", "property": "an insulator's quasiparticle gap, with spin–orbit coupling", "method": {"name": "G₀W₀ with spin–orbit coupling, starting from the crystal as relaxed in r²SCAN+rVV10", "program": "dft", "run_in": "G₀W₀ with spin–orbit coupling", "as_run": ["G₀W₀ from r²SCAN, by the DFT code, on the structure that r²SCAN+rVV10 relaxed in the DFT code, with the screening's full dependence on frequency and without phonons. Each band edge is then moved as spin–orbit coupling moves it in r²SCAN."], "by_quantity": ["band gap, least direct gap: G₀W₀ from r²SCAN, plus r²SCAN's shift by spin–orbit coupling"], "in_general": "One step of many-body perturbation theory corrects the band edges, usually r²SCAN's. With elements beyond Ni, each then moves as spin–orbit coupling moves it in r²SCAN. Excitons and phonons are left out. On 23 heavy-atom crystals it missed measured gaps by 0.2 eV on average and 0.9 at worst, mostly too wide. Beyond those, CsF's was 0.8 too narrow. Copper's filled d levels make gaps about 1 eV too narrow, probably partly because our basis is incomplete. The DFT code calculates the quasiparticle levels, and r²SCAN's with and without the coupling. Our own scripts extrapolate the first in plane waves and k-points, interpolate them onto the crystal's denser bands, and add the coupling's effect.", "caveats": ["No parameter was fitted to measurement, but r²SCAN is G₀W₀'s usual start here because it came nearest to measured gaps in tests, which may have included this crystal."]}, "notes": ["G₀W₀ from r²SCAN, by the DFT code, on the structure that r²SCAN+rVV10 relaxed in the DFT code, with the screening's full dependence on frequency and without phonons. Each band edge is then moved as spin–orbit coupling moves it in r²SCAN."], "caution": "Some of these results are doubtful; see the notes after them.", "structure": {"cell": {"a": 4.554, "c": 7.216}, "sites": [["Mg", "1a", 0, 0, 0], ["Mg", "2d", "1/3", "2/3", 0.3666], ["Sb", "2d", "1/3", "2/3", 0.7721]], "relaxed_in": "r²SCAN+rVV10", "starting_structure": "a measured one from the Crystallography Open Database"}, "values": {"band_gap_by_G₀W₀_plus_r²SCAN's_shift_by_spin–orbit_coupling_in_eV": 0.84, "least_direct_gap_by_G₀W₀_plus_r²SCAN's_shift_by_spin–orbit_coupling_in_eV": 1.99, "excess_of_the_least_direct_gap_over_the_band_gap_by_G₀W₀_plus_r²SCAN's_shift_by_spin–orbit_coupling_in_eV": 1.15}, "notes_on_the_results": {"notes": ["Band gap in G₀W₀, with spin–orbit coupling: 0.84 eV, indirect, from Γ to a point near k = (0.44, 0, 0.33). The least direct gap is 1.99 eV, at Γ. Here k is in the reciprocal axes of the conventional cell.", "Without the coupling the band gap is 0.96 eV, indirect, from Γ to a point near k = (0.44, 0, 0.33). The least direct gap is 2.10 eV, at Γ. In r²SCAN+rVV10 the conduction-band bottom lies elsewhere, at K. G₀W₀ puts the band there 0.06 eV above its own bottom. The steps and the error that follow are of that gap.", "In r²SCAN without rVV10, G₀W₀'s two edge states lie 0.61 eV apart. With bare exact exchange in place of r²SCAN's exchange and correlation they would lie 4.6 eV apart, so screening takes back 3.6 eV. The quasiparticles' weights Z are 0.77 at the top and 0.78 at the bottom.", "Convergence: 108 k-points, with the screening and the empty bands cut off at 100 eV, give an unconverged 0.84 eV. Extrapolating the mesh, from 72 and 108 points, changes that by +0.04 eV. Extrapolating the basis, by runs with harder PAW files and cutoffs of up to 260 eV on a coarser mesh, and by a remainder that is fitted to higher cutoffs in small cells, changes it by +0.08 eV. An edge lies between the mesh's points, where the correction is interpolated. The numerical error is about ±0.10 eV, mostly from interpolating between the mesh's k-points."], "on_the_method": {"caveats": ["An edge lies between the mesh's points, where the correction is interpolated. The numerical error is about ±0.10 eV, mostly from interpolating between the mesh's k-points."], "uncertainty_of_the_calculation": {"band gap": "0.1 eV"}}}, "run_times": {"this_calculation": ["G₀W₀@r²SCAN quasiparticle energies with their ground state, 5 runs (5 atoms): from 8 s (9 k-points, 324 bands, 100 eV screening cutoff) to 2.7 min (9 k-points, 1,270 bands, 260 eV screening cutoff) on 4 vCPUs (AMD EPYC), summing to 6.3 min.", "G₀W₀@r²SCAN quasiparticle energies with their ground state (5 atoms, 108 k-points, 324 bands, 100 eV screening cutoff): 2.6 min on 16 vCPUs (AMD EPYC).", "r²SCAN+rVV10 single point with band energies (5 atoms, 240 k-points, bands at 25 k-points): 5 s on 4 vCPUs (AMD EPYC).", "r²SCAN single point, 2 runs (5 atoms): 3 s (100 k-points) and 3 s (320 k-points) on 4 vCPUs (Intel Xeon).", "r²SCAN single point with band energies, 4 runs (5 atoms, 240 k-points): from 3 s (bands at 1 k-point) to 10 s (bands at 118 k-points) on 4 vCPUs, summing to 23 s.", "r²SCAN+SOC single point with band energies (5 atoms, 144 k-points, with a search for the band edges over many further k-points): 28 s on 16 vCPUs (AMD EPYC).", "Together these used 77 vCPU-minutes."]}}